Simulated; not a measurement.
{"formula": "IrCu2Zn2", "space_group": "C2/c", "property": "plasma frequency and Fermi velocity", "method": {"name": "r²SCAN", "program": "The DFT code and BoltzTraP2 26.3.1", "known_error": "In our tests on 28 metals, its plasma frequencies missed the measured ones by 13% in the median and were mostly too high, most of all in the magnets Fe and FeSn, at 1.7 and 2.6 times the measured."}, "notes": ["BoltzTraP2 interpolated the bands from 3588 irreducible k-points. The sums over the Fermi surface are at 300 K, without spin–orbit coupling. The plasma frequency is Drude's, unscreened. All electrons are taken to have one mean free path λ, which isn't calculated. Correlations that make electrons heavier are left out."], "values": {"plasma_frequency_eV": 4.81, "rms_fermi_velocity_1e5_m_per_s": 5.68, "resistivity_times_mean_free_path_1e-16_ohm_m2": 12.9, "lowest_plasma_frequency_eV": 4.23, "highest_plasma_frequency_eV": 5.36, "resistivity_times_mean_free_path_along_best_axis_1e-16_ohm_m2": 11.2, "resistivity_times_mean_free_path_along_worst_axis_1e-16_ohm_m2": 14.8}, "structure": {"cell": {"a": 8.804, "b": 4.664, "c": 6.773, "beta": 112.52}, "sites": [["Ir", "4e", 0, 0.1665, 0.25], ["Cu", "8f", 0.1001, 0.3399, 0.9495], ["Zn", "8f", 0.197, 0.1612, 0.6498]], "relaxed_in": "r²SCAN", "starting_structure": "a calculated one from the Alexandria database"}, "ground_state": {"method": "r²SCAN", "program": "dft", "energy_above_hull_meV_per_atom": 65, "magnetic_order": "none"}, "notes_on_the_results": {"notes": ["The plasma frequency is 5.36 eV at 9° from the normal to the bc plane, 4.78 at 9° from c and 4.23 along b, with a root mean square of 4.81. On their own k-mesh, these sums have 0.35 states per eV and atom at the Fermi level.", "The resistivity times λ is 11.2 × 10⁻¹⁶ Ω m² at 8° from a, 13.1 at 8° from the normal to the ab plane and 14.8 along b, with a harmonic mean of 12.9."]}, "run_times": {"this_property": ["r²SCAN single point with band energies, 9 runs (10 atoms, 405 k-points): from 7 s (bands at 152 k-points) to 63 s (bands at 1,196 k-points) on 16 vCPUs, summing to 4.1 min.", "BoltzTraP2, band interpolation and Boltzmann transport, 3 runs (10 atoms, 5 bands): from 7 s (152 irreducible k-points) to 12 s (1,146 irreducible k-points) on 4 vCPUs (Intel Xeon), summing to 26 s.", "BoltzTraP2, band interpolation and Boltzmann transport (10 atoms, 5 bands, 3,588 irreducible k-points): 31 s on 32 vCPUs (Intel Xeon).", "Together these used 84 vCPU-minutes."]}}